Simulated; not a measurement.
{"formula": "Gd(IO3)3", "space_group": "P2_1/c", "property": "orbital make-up of the electronic states", "method": {"name": "r²SCAN, with Löwdin's projections of the states", "program": "our DFT code", "known_error": "In our tests on 61 crystals, our DFT code and VASP agreed within 0.05 eV on a centre and 1 point on a share nine times in ten, but another choice of orbitals often changes a share by 10 to 60% of itself, and typically moves a centre by 0.1 eV, or by 0.3 for an early metal's d and 0.7 for a metal's p."}, "notes": ["Our DFT code projects the states on free atoms' orbitals, made orthogonal by Löwdin's method, and our own script averages over energy, so counts and shares are approximate.", "A shell's centre is the mean energy of the middle 80% of its filled states, over all its element's atoms, and its marks are the means around their 10% and 90% points. Its count includes its share of the bonds, so a formally empty shell has one too.", "What a shell has below the lowest energy that is counted, as in the 2s bands of N, O and F, is left out, so its count can be short.", "r²SCAN puts Gd's filled 4f states about 3 eV too high, and its empty ones too low.", "Energies are from the valence-band top, and states are counted down to −12 eV. A shell may have gaps between its marks, so its centre is a mean and needn't be a level. Weight in a distant band can pull a mark far out, and the centre too.", "The shares of the highest filled and the lowest empty state are means over any states that are degenerate with them. Those within 0.3 eV can differ, since a flatter band nearby can outweigh that state.", "The rest of the states lies in shells that aren't named, such as most elements' outer s, or in no orbital, as between the atoms. Most metals' empty p shells aren't projected on, so their neighbours' counts and shares take in part of that weight.", "The d shell of Gd is wide enough to take in part of the neighbours' states, so its weight in the filled states can be too high.", "These states are calculated without spin–orbit coupling, which would split Gd 4f and I 5p.", "The remaining notes are on the crystal's structure and ground state.", "The gap in r²SCAN is typically 20 to 30% too narrow, by our tests.", "r²SCAN can choose the wrong magnetic order, or give one to a crystal that really has none."], "caution": "The crystal's structure or ground state is in some doubt; see the notes after the results.", "structure": {"cell": {"a": 8.782, "b": 6.007, "c": 16.628, "beta": 114.61}, "sites": [["Gd", "4e", 0.1444, 0.2174, 0.102], ["I", "4e", 0.0744, 0.1858, 0.3545], ["I", "4e", 0.3574, 0.6458, 0.5216], ["I", "4e", 0.4182, 0.5964, 0.8012], ["O", "4e", 0.0579, 0.0565, 0.6924], ["O", "4e", 0.0923, 0.6081, 0.6697], ["O", "4e", 0.112, 0.1144, 0.4669], ["O", "4e", 0.1307, 0.6165, 0.4896], ["O", "4e", 0.3409, 0.588, 0.8869], ["O", "4e", 0.3429, 0.1771, 0.2557], ["O", "4e", 0.3552, 0.0733, 0.9435], ["O", "4e", 0.3653, 0.0087, 0.6352], ["O", "4e", 0.3973, 0.027, 0.1186]], "relaxed_in": "r²SCAN", "starting_structure": "a calculated one from the Materials Project"}, "values": {"filled_shells": {"Gd 5d": {"electrons_per_atom": 1.1, "centre_eV": -3.1, "lower_mark_eV": -6.4, "upper_mark_eV": -1.0}, "Gd 4f": {"electrons_per_atom": 7.1, "centre_eV": -2.46, "lower_mark_eV": -2.7, "upper_mark_eV": -1.9}, "I 5p": {"electrons_per_atom": 2.2, "centre_eV": -4.92, "lower_mark_eV": -7.0, "upper_mark_eV": -2.1}, "O 2p": {"electrons_per_atom": 4.9, "centre_eV": -2.16, "lower_mark_eV": -5.4, "upper_mark_eV": -0.5}}, "shares_within_0.3_eV_of_the_valence_band_top_percent": {"O 2p": 85, "I 5p": 5, "Gd 5d": 1, "Gd 4f": 1, "the rest": 8}, "shares_within_0.3_eV_of_the_conduction_band_bottom_percent": {"I 5p": 51, "O 2p": 24, "Gd 5d": 5, "Gd 4f": 5, "the rest": 14}, "shares_of_the_highest_filled_state_percent": {"O 2p": 86, "I 5p": 5, "Gd 4f": 1, "the rest": 7}, "shares_of_the_lowest_empty_state_percent": {"I 5p": 54, "O 2p": 25, "Gd 5d": 7, "the rest": 15}, "other_spins_edge_below_the_valence_band_top_eV": 0.03, "other_spins_edge_above_the_conduction_band_bottom_eV": 0.02, "top_and_bottom_have_opposite_spins": false}, "ground_state": {"method": "r²SCAN", "program": "our DFT code", "energy_above_hull_meV_per_atom": 0, "magnetic_order": "ferromagnetic", "kind_of_order_is_decided_in_this_method": false}, "notes_on_the_results": {"notes": ["The remaining notes are on the crystal's structure and ground state.", "The magnetic order is undecided, since the lowest states are too close to rank with confidence."]}, "run_times": {"this_property": ["Our DFT code, r²SCAN single point with density of states, 2 runs (52 atoms, 36 k-points, 252-point k-mesh for the density of states, spin-polarised): 19 to 53 min each on 32 vCPUs (Intel Xeon)."]}}